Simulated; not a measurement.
{"formula": "Na3NiSc2O6", "space_group": "C2/m", "property": "altermagnetism and spin splitting", "method": {"name": "r²SCAN+U (U = 2.4 eV on Ni)", "program": "dft", "known_error": "Its classing of a given order agreed with a second analysis for all 137 antiferromagnets in our tests, so it is as sure as the calculated order and structure."}, "notes": ["These values belong to the calculated collinear order, which may well not be the real one, and another order would have others.", "The remaining notes are on the crystal's structure and ground state.", "In our tests on oxides, the gap in r²SCAN with a U missed measured ones by 0.5 eV on average, and was about as often too wide as too narrow.", "r²SCAN+U can choose the wrong magnetic order, or give one to a crystal that really has none."], "caution": "The crystal's structure or ground state is in some doubt; see the notes after the results.", "values": {"is_altermagnet": false, "largest_spin_moment_within_a_sphere_μB": 1.06}, "structure": {"cell": {"a": 5.297, "b": 9.313, "c": 5.638, "beta": 107.53}, "sites": [["Na", "2a", 0, 0, 0], ["Na", "4g", 0, 0.337, 0], ["Ni", "2d", 0, 0.5, 0.5], ["Sc", "4h", 0, 0.1698, 0.5], ["O", "4i", 0.2553, 0, 0.6932], ["O", "8j", 0.2353, 0.3357, 0.7096]], "relaxed_in": "r²SCAN+U (U = 2.4 eV on Ni)", "starting_structure": "a calculated one from the Alexandria database"}, "ground_state": {"method": "r²SCAN+U", "program": "dft", "energy_above_hull_meV_per_atom": 45, "magnetic_order": "antiferromagnetic", "kind_of_order_is_decided_in_this_method": false}, "notes_on_the_results": {"notes": ["In the calculated order, spins are opposed in all of the Ni–Ni pairs at 5.30 Å and in half at 5.36 Å. The real crystal's pattern can be another.", "It isn't an altermagnet, since a translation takes one spin's atoms to the other's, which makes the two spins' bands the same at every k-point. None of the orders that were searched is one.", "The remaining notes are on the crystal's structure and ground state.", "The magnetic order is undecided, since the lowest states are too close to rank with confidence.", "The gap depends on the order: in r²SCAN+U and on the same k-points, another state, with a net moment of 1.0 μB per formula unit, has a gap that is 0.19 eV narrower."]}}